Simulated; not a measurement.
{"formula": "C9H14ClN3O3", "space_group": "P2_1", "property": "band gap", "method": {"name": "HSE06, without phonons or spin–orbit coupling, but for the values that name the coupling", "program": "dft", "known_error": "In our tests on crystals of molecules or rare-gas atoms, HSE06's gap was 2 to 4.6 eV narrower than our G₀W₀'s and 3.8 narrower than one measured band gap, though 0.3 above one edge of absorption."}, "notes": ["Coordinates of k are in the reciprocal axes of the conventional cell."], "structure": {"cell": {"a": 5.331, "b": 11.935, "c": 8.509, "beta": 105.47}, "sites": [["C", "2a", 0.0105, 0, 0.1817], ["C", "2a", 0.0139, 0.2327, 0.142], ["C", "2a", 0.0914, 0.4854, 0.4713], ["C", "2a", 0.1133, 0.5886, 0.3704], ["C", "2a", 0.1283, 0.6831, 0.7668], ["C", "2a", 0.1589, 0.1629, 0.0645], ["C", "2a", 0.2737, 0.5141, 0.6376], ["C", "2a", 0.3981, 0.618, 0.4376], ["C", "2a", 0.4708, 0.7393, 0.4233], ["H", "2a", -0.0119, 0.6572, 0.3898], ["H", "2a", 0.0124, 0.3224, 0.1256], ["H", "2a", 0.0661, 0.57, 0.2408], ["H", "2a", 0.1054, 0.9658, 0.523], ["H", "2a", 0.1692, 0.4127, 0.4221], ["H", "2a", 0.2521, 0.7308, 0.7094], ["H", "2a", 0.2484, -0.0008, 0.0249], ["H", "2a", 0.2759, 0.8084, 0.22], ["H", "2a", 0.3653, 0.4411, 0.7069], ["H", "2a", 0.3331, 0.2846, 0.9664], ["H", "2a", 0.3538, 0.7947, 0.4788], ["H", "2a", 0.3245, 0.2515, 0.511], ["H", "2a", 0.4031, 0.1475, 0.9182], ["H", "2a", 0.5151, 0.5654, 0.3787], ["O", "2a", 0.0175, 0.8985, 0.2055], ["O", "2a", 0.4374, 0.7658, 0.2568], ["O", "2a", 0.4612, 0.5878, 0.6099], ["N", "2a", 0.1281, 0.5706, 0.7443], ["N", "2a", 0.1397, 0.0503, 0.0819], ["N", "2a", 0.3065, 0.2006, 0.975], ["Cl", "2a", 0.4866, 0.9471, 0.8871]], "relaxed_in": "r²SCAN+rVV10", "starting_structure": "a measured one from the Crystallography Open Database"}, "values": {"band_gap_eV": 4.54, "gap_type": "indirect, but nearly direct", "valence_top_at": "zone-boundary point k = (0, 0, 0.5)", "conduction_bottom_at": "zone-boundary point k = (0.5, 0, −0.5)", "least_direct_gap_eV": 4.55, "least_direct_gap_at": "zone-boundary point k = (0.5, 0, 0)", "band_gap_with_spin_orbit_eV": 4.54}, "ground_state": {"method": "r²SCAN+rVV10", "program": "dft", "energy_above_hull_meV_per_atom": 179, "band_gap_eV": 3.6, "magnetic_order": "none"}, "notes_on_the_results": {"notes": ["Spin–orbit coupling doesn't change the gap in r²SCAN on this structure, and so is taken not to change HSE06's."]}, "run_times": {"this_property": ["HSE06 single point with band energies (60 atoms, 12 k-points, bands at 8 k-points): 48 s on 16 vCPUs (AMD EPYC).", "r²SCAN single point, 2 runs (60 atoms): 11 s (24 k-points) and 25 s (84 k-points) on 16 vCPUs (AMD EPYC).", "r²SCAN single point with band energies, 3 runs (60 atoms, 24 k-points): from 11 s (bands at 10 k-points) to 36 s (bands at 76 k-points) on 16 vCPUs (AMD EPYC), summing to 78 s.", "r²SCAN+SOC single point with band energies (60 atoms, 24 k-points, with a search for the band edges over many further k-points): 2.8 min on 16 vCPUs (AMD EPYC).", "Together these used 87 vCPU-minutes.", "Of these, the runs added for a study of the band edges with spin–orbit coupling (methods run: r²SCAN, r²SCAN+SOC) used 74 vCPU-minutes.", "A calculation may also rest on runs that weren't added for it."]}}